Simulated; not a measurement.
{"formula": "LaZn2Al", "space_group": "Amm2", "property": "orbital make-up of the electronic states", "method": {"name": "r²SCAN, with Löwdin's projections of the states", "program": "our DFT code", "known_error": "In our tests on 61 crystals, our DFT code and VASP agreed within 0.05 eV on a centre and 1 point on a share nine times in ten, but another choice of orbitals often changes a share by 10 to 60% of itself, and typically moves a centre by 0.1 eV, or by 0.3 for an early metal's d and 0.7 for a metal's p."}, "notes": ["Our DFT code projects the states on free atoms' orbitals, made orthogonal by Löwdin's method, and our own script averages over energy, so counts and shares are approximate.", "A shell's centre is the mean energy of the middle 80% of its filled states, over all its element's atoms, and its marks are the means around their 10% and 90% points. Its count includes its share of the bonds, so a formally empty shell has one too.", "In our tests against measurement (in arXiv:1505.05245 and arXiv:2007.11150), r²SCAN put the d states of Zn and Cd 1.6 to 3.2 eV too high.", "Energies are from the Fermi level, and states are counted down to −12 eV, or −17 for La 5d, Zn 3d and Al 3p. A shell may have gaps between its marks, so its centre is a mean and needn't be a level. Weight in a distant band can pull a mark far out, and the centre too.", "Densities of states are of both spins, and are converged to about 5%, except beside narrow peaks and in dips. Those at the Fermi level are averaged over about 0.1 eV, so beside a steep edge they take in its tail.", "The rest of the states lies in shells that aren't named, such as most elements' outer s, or in no orbital, as between the atoms. Most metals' empty p shells aren't projected on, so their neighbours' counts and shares take in part of that weight.", "The d shell of La is wide enough to take in part of the neighbours' states, so its weight in the filled states and at the Fermi level can be too high.", "The f shell of La is empty in the free atom, so its count is mixed in from other states, and its weight in the filled states and at the Fermi level depends much on the projection."], "values": {"filled_shells": {"La 5d": {"electrons_per_atom": 2.8, "centre_eV": -2.24, "lower_mark_eV": -5.9, "upper_mark_eV": -0.5}, "La 4f": {"electrons_per_atom": 0.2, "centre_eV": -1.53, "lower_mark_eV": -4.7, "upper_mark_eV": -0.4}, "Zn 3d": {"electrons_per_atom": 9.9, "centre_eV": -7.46, "lower_mark_eV": -7.8, "upper_mark_eV": -7.1}, "Al 3p": {"electrons_per_atom": 2.6, "centre_eV": -2.54, "lower_mark_eV": -6.1, "upper_mark_eV": -0.7}}, "states_at_the_fermi_level_per_eV_per_atom": 0.3, "mean_states_per_eV_per_atom_in_ranges_from_the_fermi_level": {"−1.5 to 0 eV": 0.52, "−0.3 to 0 eV": 0.19, "0 to 0.3 eV": 0.44, "0 to 1.5 eV": 0.51}, "shares_at_the_fermi_level_percent": {"La 5d": 51, "Al 3p": 20, "La 4f": 5, "Zn 3d": 1, "the rest": 23}, "states_at_the_fermi_level_per_eV_per_atom_of_its_element": {"La 5d": 0.62, "La 4f": 0.059, "Zn 3d": 0.008, "Al 3p": 0.24}}, "structure": {"cell": {"a": 6.704, "b": 4.669, "c": 10.553}, "sites": [["La", "2a", 0, 0, 0], ["La", "2b", 0.5, 0, 0.2034], ["Zn", "2a", 0, 0, 0.3011], ["Zn", "2b", 0.5, 0, 0.899], ["Zn", "4c", 0.3127, 0, 0.4817], ["Al", "4c", 0.1941, 0, 0.7184]], "relaxed_in": "r²SCAN", "starting_structure": "a calculated one from the Alexandria database"}, "ground_state": {"method": "r²SCAN", "program": "our DFT code", "energy_above_hull_meV_per_atom": 73, "magnetic_order": "none"}, "notes_on_the_results": {"notes": ["Within 1.5 eV of the Fermi level the density of states, per eV and atom and averaged over about 0.1 eV, is highest (0.91) at −0.65 eV. It stays above half of that from −1.88 to −0.43 eV, which reaches beyond those 1.5 eV. Within 1.5 eV of the Fermi level it is lowest (0.18) at −0.15 eV.", "The remaining notes are on the crystal's structure and ground state.", "Another structure of this formula, one from Alexandria in space group Cmcm, lies 36 meV per atom below the crystal."]}, "run_times": {"this_property": ["Our DFT code, r²SCAN single point with density of states (8 atoms, 384 k-points, 2,250-point k-mesh for the density of states): 2.1 min on 16 vCPUs (Intel Xeon)."]}}